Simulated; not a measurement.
{"formula": "CsHoZnTe3", "space_group": "Cmcm", "property": "the f ion's valence, multiplet and levels, and the gap that they leave", "method": {"name": "the Hubbard-I limit, starting from the crystal as relaxed in r²SCAN+rVV10", "program": "Elk 10.2.4; Quantum ESPRESSO 7.5 for the free ion's tabulated level and orbital", "run_in": "PBEsol", "as_run": ["Hubbard-I limit, from all-electron PBEsol without spin in Elk, with Ho's 4f electrons held in its core. The model omits their mixing with the bands, and their crystal field. The count is changed on every Ho at once, so a dilute one's levels may differ."], "by_quantity": ["effective moment of the f ion: the free ion's multiplets, at 300 K", "position of the lowest empty 4f level, valence of the f ion: Hubbard-I limit"], "in_general": "All-electron PBEsol holds the f electrons in the core. Half an electron more or fewer gives the energy to gain or lose one. The free ion's multiplets are added, scaled to the lanthanides' measured spectra and ionisation energies (NIST). Mixing, crystal field and relaxation are left out. The loss energy is within 0.4 eV of EuO's and Ce₂O₃'s measured gaps, the gain energy 1 eV under Eu₂O₃'s (arXiv:1203.6771, cond-mat/0503667). Elk gives the crystal's levels, Quantum ESPRESSO the free ion's level and orbital, and TRIQS its multiplets. Our own scripts integrate the orbital's repulsion, add these up and choose the valence.", "caveats": ["PBEsol puts the filled bands too high.", "The f level, and any gap that it sets, moves by about 0.3 eV with the size of the sphere in which the f electrons are held.", "Our PAW files hold the 4f electrons of Ho in the core, as those of a trivalent ion, so its 4f moments and levels are left out unless a method treats that shell by name."]}, "notes": ["Hubbard-I limit, from all-electron PBEsol without spin in Elk, with Ho's 4f electrons held in its core. The model omits their mixing with the bands, and their crystal field. The count is changed on every Ho at once, so a dilute one's levels may differ."], "values": {"f_ion's_valence_in_the_Hubbard-I_limit": 3, "energy_to_lift_an_f_electron_into_the_empty_bands_in_the_Hubbard-I_limit_in_eV": 6.7, "energy_to_bring_an_electron_from_the_filled_bands_into_the_f_shell_in_the_Hubbard-I_limit_in_eV": 2.8, "gap_in_the_Hubbard-I_limit_where_it_is_zero_or_a_4f_level_sets_it_in_eV": null, "PBEsol_gap_of_the_bands_other_than_f_at_the_valence_in_the_Hubbard-I_limit_in_eV": 1.2, "free_f_ion's_effective_moment_at_300_K_in_μB": 10.5}, "structure": {"cell": {"a": 4.364, "b": 16.744, "c": 11.568}, "sites": [["Cs", "4c", 0, 0.2554, 0.25], ["Ho", "4a", 0, 0, 0], ["Zn", "4c", 0, 0.5402, 0.25], ["Te", "4c", 0, 0.9419, 0.25], ["Te", "8f", 0, 0.3775, 0.5562]], "relaxed_in": "r²SCAN+rVV10", "starting_structure": "a measured one from the Crystallography Open Database"}, "notes_on_the_results": {"notes": ["Ho is trivalent here, with ten 4f electrons. For each Ho, it would cost 6.7 eV to lift one into the empty bands and 2.8 eV to bring one in from the filled bands.", "With trivalent Ho, the other bands have a gap of 1.2 eV, which PBEsol usually makes 1 to 2 eV too small. PBEsol puts the filled bands too high. With Eu³⁺ filling the cells of 15 hosts, the cost of gaining an electron came out 0.2 to 2 eV under the peak of its charge-transfer absorption in them (Dorenbos, J. Mater. Chem. C 11, 8129, 2023), and least so beside Ti, V or S. The 4f levels lie outside that gap, though they may lie just inside the true one.", "Before rounding, the two costs add up to 9.5 eV. Of that, 1.2 eV is the bands' gap, and +0.5 eV comes from Hund's rules and spin–orbit coupling. The other 7.8 eV is mostly the screened repulsion U between evenly spread 4f electrons, and partly the Fermi level's shift as the other bands fill or empty.", "The free ion's ground multiplet is ⁵I8, with g = 1.24 and a saturated moment of 9.9 μB, and the next lies 637 meV higher. Its effective moment at 300 K is 10.5 μB.", "Leaving the ion in an excited multiplet gives further strong peaks, which cost up to 3.0 eV more in photoemission (for the strongest peak), and up to 3.0 eV more in inverse photoemission."]}, "run_times": {"this_calculation": ["Elk, PBEsol all-electron ground state with f electrons in the core, 3 runs (12 atoms): 3.0 to 4.3 min each on 16 vCPUs, summing to 11 min."]}}